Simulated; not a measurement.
{"formula": "VPt6Ga", "space_group": "P4/mmm", "property": "plasma frequency and Fermi velocity", "method": {"name": "r²SCAN", "program": "The DFT code and BoltzTraP2 26.3.1", "known_error": "In our tests on 28 metals, its plasma frequencies missed the measured ones by 13% in the median and were mostly too high, most of all in the magnets Fe and FeSn, at 1.7 and 2.6 times the measured."}, "notes": ["BoltzTraP2 interpolated the bands from 598 irreducible k-points. The sums over the Fermi surface are at 300 K, without spin–orbit coupling. The plasma frequency is Drude's, unscreened. All electrons are taken to have one mean free path λ, which isn't calculated. Correlations that make electrons heavier are left out.", "These are the figures of the magnetic order that is given, and can change much with that order.", "The remaining notes are on the crystal's structure and ground state.", "r²SCAN can give a metal moments that are too large, or that the real one lacks, and can choose the wrong order."], "caution": "The crystal's structure or ground state is in some doubt; see the notes after the results.", "values": {"plasma_frequency_eV": 3.59, "rms_fermi_velocity_1e5_m_per_s": 3.44, "resistivity_times_mean_free_path_1e-16_ohm_m2": 14.3, "lowest_plasma_frequency_eV": 2.76, "highest_plasma_frequency_eV": 3.94, "resistivity_times_mean_free_path_along_best_axis_1e-16_ohm_m2": 12.3, "resistivity_times_mean_free_path_along_worst_axis_1e-16_ohm_m2": 21.4}, "structure": {"cell": {"a": 3.9, "c": 7.811}, "sites": [["V", "1a", 0, 0, 0], ["Pt", "1c", 0.5, 0.5, 0], ["Pt", "1d", 0.5, 0.5, 0.5], ["Pt", "4i", 0, 0.5, 0.2453], ["Ga", "1b", 0, 0, 0.5]], "relaxed_in": "r²SCAN", "starting_structure": "a calculated one, made by putting other elements into a structure from the Materials Project or the Crystallography Open Database and relaxing it with the learned potential PET-OMat"}, "ground_state": {"method": "r²SCAN", "program": "dft", "energy_above_hull_meV_per_atom": 0, "magnetic_order": "antiferromagnetic", "kind_of_order_is_decided_in_this_method": false}, "notes_on_the_results": {"notes": ["The plasma frequency is 3.94 eV in the ab plane and 2.76 along c, with a root mean square of 3.59. On their own k-mesh, these sums have 0.62 states per eV and atom at the Fermi level.", "The resistivity times λ is 12.3 × 10⁻¹⁶ Ω m² in the ab plane and 21.4 along c, with a harmonic mean of 14.3.", "The remaining notes are on the crystal's structure and ground state.", "The magnetic order is undecided, since the lowest states are too close to rank with confidence."]}, "run_times": {"this_property": ["r²SCAN single point with band energies, 8 runs (16 atoms, 392 k-points, spin-polarised): from 24 s (bands at 44 k-points) to 90 s (bands at 320 k-points) on 16 vCPUs (AMD EPYC), summing to 8.3 min.", "BoltzTraP2, band interpolation and Boltzmann transport, 4 runs (16 atoms): from 5 s (26 bands, 44 irreducible k-points) to 10 s (30 bands, 598 irreducible k-points) on 4 vCPUs (AMD EPYC), summing to 27 s.", "Together these used 2.2 vCPU-hours."]}}